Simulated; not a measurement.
{"formula": "Sc4SeS5", "space_group": "C2/m", "property": "point defect", "of": {"defect": "Se on S's site", "site": ["S", "4i", 0.3379, 0, 0.674]}, "method": {"name": "r²SCAN supercell at one k-point, searched from several starting structures in PBEsol, corrected for its size, and set against HSE06's band edges", "program": "VASP 6.6.1, with our DFT code for the band edges and the permittivity, and pydefect 0.10.1 for the correction"}, "notes": ["Charges from +2 to −2 were calculated, in a supercell of 50 atoms whose images lie 9.8 Å apart. There, at one mean-value k-point, away from Γ, VASP relaxed 18 defect structures with PBEsol, and then, with r²SCAN, the best at each charge that the defect held. A relaxation stops, often at its first step in the second functional, once it is predicted to gain under 4 meV more in the first or 8 meV in the second, and that gain is counted. One that runs out of steps may have up to 50 meV left. The size correction (after Kumagai and Oba) uses a static permittivity of 14 to 21 by axis, from our DFT code's perturbation theory with r²SCAN. That functional gives this crystal a direct gap of only 0.44 eV, so the permittivity is a rough one, from a coarse k-mesh that avoids the points of high symmetry. Of three sites it is on the one that is lowest at a charge of 0, by 0.04 and 0.05 eV in PBEsol. Its other charges were started only there, and on another site its levels may differ.", "An electron that might trap itself beside it wasn't sought. Only the nearest neighbours are listed, so longer bonds may be left out."], "caution": "Some of these results are doubtful; see the notes after them.", "values": {"host_band_gap_eV": 0.99, "stable_charges": [0], "further_charges_may_be_stable": true, "transition_levels": [], "formation_energy_with_fermi_level_at_valence_band_top_eV": {"0": -0.05}, "formation_energy_with_fermi_level_in_mid_gap_eV": -0.05, "growth_for_these_energies": {"favours_the_defect": "most", "chemical_potentials_from_elements_at_0_K_eV": {"Se": 0.0, "S": -0.38}, "in_equilibrium_with": ["the phases into which the crystal would decompose, in its place", "solid Sc₂S₃ from the Materials Project", "solid Sc₂Se₃ from the Materials Project"]}}, "structure": {"cell": {"a": 16.132, "b": 3.732, "c": 7.65, "beta": 105.49}, "sites": [["Sc", "4i", 0.1809, 0, 0.1175], ["Sc", "4i", 0.495, 0, 0.7297], ["Se", "2a", 0, 0, 0], ["S", "2c", 0, 0, 0.5], ["S", "4i", 0.3386, 0, 0.1343], ["S", "4i", 0.3379, 0, 0.674]], "relaxed_in": "r²SCAN", "starting_structure": "a calculated one from the Alexandria database"}, "ground_state": {"method": "r²SCAN", "program": "our DFT code", "energy_above_hull_meV_per_atom": 95, "magnetic_order": "none"}, "notes_on_the_results": {"notes": ["Aligned by the mean electrostatic potential, HSE06's valence-band top lies 0.28 eV below r²SCAN's, and its conduction-band bottom 0.27 eV above r²SCAN's, whose gap is 0.45 eV with the supercell's settings. Unless it is said below, a deep level stays put while those edges move, so its depth changes by that edge's shift.", "At a charge of 0, it has 3 Sc at 2.59 to 2.65 Å, where S had 3 Sc at 2.46 to 2.53 Å. At a charge of +2, it has 1 S at 2.33 Å and 2 Sc at 2.63 Å, where S had 3 Sc at 2.46 to 2.53 Å (of which 1 Sc is now 2.90 Å away), and lies 0.6 Å off the site. At a charge of +1 the defect has the localised hole. 44% of its orbital is on one Se, with 15% on one S nearby. The Se's 3 bonds to Sc, of 2.59 to 2.65 Å, lengthen by between 0.03 and 0.11 Å.", "These energies put the crystal 95 meV per atom above its competing phases of other formulas, so it is taken as level with them, which narrows the chemical potentials' range or fixes them.", "The following capture's numbers are only for information, and aren't settled, since the energy of one of its two charges isn't. At a charge of +1 the defect can capture an electron from the conduction-band bottom, which frees 0.81 eV. The atoms then move, by 2.6 amu^½ Å in mass-weighted distance, and give 0.49 eV to phonons, so the emission peaks at 0.32 eV. Of that relaxation, 0.15 eV is the correction for the cell's size, mostly for the ions' polarisation beyond it. The motion and its forces are only those within the cell. By the forces that set off that motion, the phonons' mean energy is 29 meV, and so the Huang–Rhys factor is 17. That makes the band 0.28 eV wide at half its height in the cold, and 0.39 eV at 300 K. The two states' parabolas cross 0.05 eV up, which is the classical barrier to capture without light. Any error in HSE06's gap passes into these energies.", "At a charge of +1 no opposite charge draws the hole, and the perfect crystal may trap one about as deeply, as it did in about half of our other such cases. So that charge's energy and levels aren't settled. Whether a charge more positive than 0 is stable isn't known, since that turns on an energy that this method can't give.", "These numbers aren't settled, and are only for information. With the Fermi level at the valence-band top, the formation energy came out at −0.30 eV at a charge of +2 and −0.22 eV at +1. A localised carrier's energy is from an orbital of the distorted cell without it, and moves with its band edge from r²SCAN to HSE06. Counted from the valence-band top, the runs put the level (+2/+1) at 0.07 eV and the level (+1/0) at 0.18 eV.", "No growth is in equilibrium with so unstable a crystal. Its own atoms' chemical potentials are on average 0.10 eV higher than those that are used, and one element's may be many times that, which would shift the formation energies, but not the levels. When neutral it costs about nothing, so it mixes freely with the host.", "The remaining notes are on the crystal's structure and ground state.", "In r²SCAN, a gap as narrow as this crystal's is often half the real one, or less."], "on_the_method": {"known_error": "This sort of defect wasn't checked systematically, but donors' levels deeper than 0.1 eV were 0.4 eV from measured ones on average, and anion vacancies' 0.6 eV; formation energies were 0.5 eV off for Schottky and Frenkel pairs, nearly all in halides, and a like calculation of neutral oxygen vacancies was 0.8 eV off."}}, "run_times": {"this_property": ["Our DFT code, r²SCAN single point (10 atoms, 36 k-points): 7 s on 4 vCPUs (AMD EPYC).", "Our DFT code, HSE06 single point with band energies (10 atoms, 80 k-points, bands at 2 k-points): 2.3 min on 16 vCPUs (AMD EPYC).", "Our DFT code, r²SCAN single point with band energies (10 atoms, 96 k-points, bands at 4 k-points): 12 s on 4 vCPUs (AMD EPYC).", "Our DFT code, r²SCAN DFPT permittivity and Born charges with their ground state (10 atoms, 36 k-points): 82 s on 16 vCPUs (AMD EPYC).", "Our DFT code, r²SCAN DFPT Γ-point phonons with their ground state (10 atoms, 36 k-points): 5.0 min on 16 vCPUs (AMD EPYC).", "pydefect, finite-size charge corrections, 22 runs: 2 to 4 s each on 4 vCPUs (AMD EPYC), summing to 61 s.", "Its runs, timed or not, include those on the perfect crystal, and any on an element, but not those behind its hull of competing phases."]}}